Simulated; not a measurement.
{"formula": "Ca2AgAl3", "space_group": "P6_3/mmc", "property": "relaxed structure and formation energy", "method": {"name": "r²SCAN", "program": "dft", "known_error": "On alloys and other crystals with few anions or none in our tests, it missed measured formation enthalpies by 0.05 eV per atom and volumes by 1.5% on average. Its competing phases and elements may have used any of our builds. Put on one zero, their energies agreed within 0.13 meV per atom in nine of ten, but about one magnetic run in fifty ended in another state."}, "notes": ["A learned potential took the relaxation's first steps, and DFT finished it. No distortion of lower symmetry was looked for, except any that an order of spins or orbitals brings, so the crystal may be unstable against one.", "The hull is built from a list of measured and predicted phases of these elements, in the same method. Most of those were relaxed by a learned potential and then loosely by DFT, which in a few left the potential's cell as it was.", "In our tests the cohesive energies of 22 transition metals missed by 0.4 eV per atom on average, and a compound carries its elements' errors in proportion.", "The states at the Fermi level are averaged over about 0.1 eV.", "The formation energy is relative to fcc Ca, fcc Ag and fcc Al.", "Our list of phases has no other structure of this formula, so none was compared."], "structure": {"cell": {"a": 5.669, "c": 9.067}, "sites": [["Ca", "4f", "1/3", "2/3", 0.0636], ["Ag", "2a", 0, 0, 0], ["Al", "6h", 0.8317, 0.6634, 0.25]], "relaxed_in": "r²SCAN", "before_relaxation": {"source": "a calculated one from the Alexandria database", "space_group": "P6_3/mmc", "cell": {"a": 5.697, "c": 9.14}, "sites": [["Ca", "4f", "1/3", "2/3", 0.0642], ["Ag", "2a", 0, 0, 0], ["Al", "6h", 0.8308, 0.6616, 0.25]]}}, "values": {"formation_energy_eV_per_atom": -0.368, "energy_above_hull_meV_per_atom": 0, "cohesive_energy_eV_per_atom": 3.34, "band_gap_eV": 0.0, "states_at_fermi_level_per_eV_per_atom": 0.29, "unenhanced_sommerfeld_coefficient_mJ_per_K2_per_mol_of_atoms": 0.68, "density_g_per_cm3": 3.54, "volume_Å3_per_atom": 21.03, "magnetic_order": "none", "dimensions_of_bonding": 3, "is_polar": false, "nearest_neighbours_Å": {"Ag–Al": 2.81, "Ca–Al": 3.27}, "neighbours": {"Ca": "9 Al (3 at 3.27 and 6 at 3.30 Å), 3 Ag at 3.32 Å and 4 Ca (1 at 3.38 and 3 at 3.47 Å)", "Ag": "6 Al at 2.81 Å and 6 Ca at 3.32 Å [icosahedron]", "Al": "2 Ag at 2.81 Å, 4 Al (2 at 2.81 and 2 at 2.86 Å) and 6 Ca (2 at 3.27 and 4 at 3.30 Å) [icosahedron]"}, "lowest_mixture_of_other_formulas": [{"formula": "CaAl2", "space_group": "Fd-3m", "share_of_atoms": 0.5, "formation_energy_eV_per_atom": -0.363, "structure_is_from": "the Materials Project"}, {"formula": "CaAgAl", "space_group": "Pnma", "share_of_atoms": 0.5, "formation_energy_eV_per_atom": -0.341, "structure_is_by_analogy": true}], "energy_above_that_mixture_meV_per_atom": -16}, "notes_on_the_results": {"notes": ["The relaxed crystal is itself among the listed phases, one from Alexandria.", "No moments survive from a start with parallel spins.", "Its electrons could fill whole bands, but these overlap the next by at least 1.26 eV."]}, "run_times": {"relaxation_and_ground_state": ["The learned potential PET-MAD, first guess at the structure, which DFT may not use (12 atoms): 11 s on 4 vCPUs (Intel Xeon).", "r²SCAN single point, 4 runs (12 atoms): from 7 s (144 k-points, light settings) to 13 s (486 k-points) on 4 vCPUs (AMD EPYC), summing to 44 s.", "r²SCAN relaxation (12 atoms, 196 k-points, 4 steps): 7 s on 16 vCPUs (AMD EPYC).", "r²SCAN single point with band energies (12 atoms, 245 k-points, bands at 95 k-points): 10 s on 16 vCPUs (AMD EPYC).", "Together these used 8.2 vCPU-minutes."]}}